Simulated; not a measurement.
{"material": "amorphous SiO₂/largely crystalline HfO₂ with an oxide layer of 75% Al and 25% Ca", "family": "dipole layers between amorphous silica and largely crystalline hafnia", "design": {"dopant": "Ca", "codopant": "Al", "share": 75}, "added_cations_1e14_per_cm2": {"Al": 5.44, "Ca": 1.81}, "method": "Learned potentials made this structure. NEP89 quenched the two films, and PET-MAD relaxed them, and then, with every mass set to 25 u, melted the middle of the stack at 5000 K, held it at 3200 K for 4.5 ps, cooled it to 1400 K in 9 ps and then to 100 K, and relaxed it. r²SCAN at 500 eV (PAW, Γ point, dipole correction) then relaxed it for up to 12 steps, towards 0.12 eV/Å. Atoms tagged 0 stayed where the potentials put them, and those tagged 2 moved as one body. The undoped stacks' and crystalline oxides' values were calculated beforehand in the DFT code, with the same PAW files. A threshold shift is the vacuum step of a blank, which is the same stack with a layer of HfO₂, less this stack's.", "check_against_measurements": "This method missed its check: for six elements, differences between mean shifts were 0.32 V off, where 0.25 was allowed and predicting no change gives 0.44. That supports a large change's direction, and not its size. The other quantities are unchecked. Measured with Al alone, in other stacks: +40 mV for each 10¹⁴/cm² (Suarez-Segovia et al., IEEE Electron Device Letters), and +0.12 V for 0.56 nm of its oxide (Zheng et al., IEEE Transactions on Electron Devices, 2022). No measured shift was compared for Ca.", "limits": "There is no silicon channel, gate metal or fixed charge, and the layer was put at the interface by hand. The potentials have no explicit long-range electrostatics. PET-MAD's energies favour large dipoles more than r²SCAN's do, so it probably exaggerates differences between layers. The slab's free faces can set its gap. The melt's height is fixed by an assumed volume for each oxide, which the added thickness mostly repeats.", "note": "This is one small glass. Its step scatters from glass to glass by 0.6 to 1.2 V, depending on the layer, so only the mean of many is a prediction. A state's shares are as the DFT code divides it among the atoms, and another division would give other shares.", "zero_of_the_shifts": "The blank only adds HfO₂ to HfO₂, which should shift nothing, yet its vacuum step lies 0.26 ± 0.05 V from that of the stack with no layer, for an unknown cause. So the zero of these shifts is unsure by about that much, and those from the blank were mostly more negative than the measured ones. This layer's mean shift is negative from the blank and positive from the stack with no layer, so the calculation doesn't show which way it moves a threshold.", "threshold_shift_of_all_cells_V": {"mean": -0.211, "standard_error": 0.076, "cells": 126, "mean_from_the_stack_with_no_layer": 0.06}, "r2SCAN": {"vacuum_step_hafnia_less_silica_eV": -0.315, "slab_gap_eV": 4.133, "highest_filled_state_shares": {"O": 0.95, "Si": 0.0, "Hf": 0.04, "Al": 0.0, "Ca": 0.01}, "lowest_empty_state_shares": {"O": 0.64, "Si": 0.34, "Hf": 0.01, "Al": 0.01, "Ca": 0.0}, "threshold_shift_V": -0.739, "largest_force_left_eV_per_angstrom": 0.035, "dopants": {"Al": {"effective_coordination_number": 3.93, "oxygen_bond_angstrom": 1.762, "share_of_its_oxygens_on_Si": 0.47, "share_of_its_oxygens_on_Hf": 0.42}, "Ca": {"effective_coordination_number": 5.47, "oxygen_bond_angstrom": 2.423, "share_of_its_oxygens_on_Si": 0.42, "share_of_its_oxygens_on_Hf": 0.5}}, "Si_O_Si_bridges": 43, "oxygens_on_one_Si": 10, "O_O_bonds": 0}, "structure_from_the_learned_potentials": {"cell_angstrom": [10.5, 10.5, 29.0], "elements": "O Si O O O Si Si Si Si O O Si O O Si O O Si O O O Si O O O O O Si Si Si O O O O O Si O Si O Si O O O Si Si O O O Si Si O O Si O Si O O O O O O Si O O Si O O O O O O Si Hf O O Hf O Hf O Hf O O Hf O Hf O O O O O Hf Hf Hf O O Hf O O O Hf O Hf O Hf O O O O Hf Hf Hf Hf O Hf O O O Hf O O O O O Hf O Hf O O O O Hf O O O O Hf O O O O O Hf O O O O O Al Al O O O Ca Al O O O O O Al Ca Al Al", "tags": "0001011010000111101011011110001101000101110000011001111010000110010101112222112111222211111122212211222211112211122221122121221111122111212222111111111111111111111", "positions_angstrom": [[9.705, 2.914, 5.561], [5.353, 4.503, 6.972], [2.316, 9.972, 6.086], [7.555, 4.402, 11.34], [0.91, 6.389, 7.901], [0.178, 8.873, 13.874], [6.784, 10.236, 11.161], [0.956, 6.766, 6.302], [2.082, 8.441, 11.302], [6.154, 0.969, 8.167], [7.594, 1.298, 5.999], [10.492, 2.656, 8.711], [0.578, 3.699, 7.616], [7.116, 9.068, 10.033], [4.033, 3.765, 9.627], [2.056, 9.816, 10.427], [10.055, 0.121, 10.324], [9.18, 1.547, 6.338], [5.302, 0.158, 10.607], [6.654, 5.392, 6.592], [2.843, 6.462, 13.747], [2.436, 4.864, 14.056], [1.204, 1.643, 9.089], [2.504, 10.252, 15.973], [7.203, 7.761, 13.926], [5.13, 4.094, 10.895], [9.339, 8.673, 12.98], [7.882, 5.614, 7.598], [3.874, 9.891, 6.622], [2.011, 6.292, 9.087], [1.358, 8.712, 12.718], [6.228, 6.396, 10.012], [5.508, 2.968, 6.455], [5.23, 6.145, 12.64], [10.183, 0.298, 5.988], [0.75, 9.684, 6.551], [4.953, 0.424, 5.92], [7.424, 7.486, 9.827], [9.308, 1.839, 7.936], [4.108, 7.2, 12.971], [7.829, 0.984, 11.147], [2.651, 4.715, 9.574], [0.666, 5.363, 5.479], [6.073, 1.426, 6.602], [3.725, 6.947, 6.785], [9.153, 5.271, 6.753], [5.13, 4.514, 8.593], [1.538, 7.173, 10.362], [8.379, 7.402, 12.792], [10.303, 4.247, 6.294], [4.221, 5.457, 6.327], [9.716, 2.827, 10.14], [0.949, 0.081, 9.514], [0.115, 10.318, 14.581], [6.621, 4.808, 10.108], [3.804, 10.355, 8.186], [8.811, 5.982, 13.416], [2.442, 7.147, 5.848], [4.506, 8.368, 6.547], [0.769, 9.697, 8.184], [0.193, 8.203, 6.085], [6.14, 9.004, 14.08], [4.626, 8.327, 14.046], [7.91, 7.113, 8.248], [4.909, 0.551, 9.136], [3.601, 8.007, 11.657], [7.689, 4.542, 8.819], [4.109, 2.162, 9.385], [3.37, 6.848, 8.381], [3.673, 3.976, 13.546], [8.308, 7.207, 11.173], [9.414, 1.444, 11.034], [0.945, 6.536, 23.082], [0.936, 2.534, 21.514], [0.944, 5.06, 21.698], [4.443, 1.282, 23.095], [2.136, 4.902, 15.698], [2.788, 10.356, 17.971], [2.694, 5.386, 23.515], [0.895, 2.285, 19.375], [6.561, 3.988, 13.802], [4.539, 9.357, 17.849], [6.192, 3.946, 21.988], [6.194, 0.134, 23.521], [0.941, 1.279, 23.094], [7.94, 10.313, 21.7], [6.436, 2.046, 16.04], [2.638, 3.73, 19.878], [2.709, 9.041, 19.801], [7.948, 3.375, 17.853], [6.443, 4.87, 18.208], [4.371, 2.47, 19.293], [7.943, 6.535, 23.085], [4.439, 7.783, 21.507], [0.943, 10.314, 21.693], [7.632, 3.501, 15.661], [2.691, 2.576, 23.469], [7.938, 2.536, 21.509], [9.694, 4.601, 16.466], [9.698, 10.026, 18.186], [6.195, 7.825, 23.462], [7.942, 1.284, 23.093], [4.444, 10.31, 21.706], [2.693, 3.944, 21.993], [9.789, 3.684, 19.759], [0.653, 0.916, 17.488], [2.609, 1.223, 19.505], [0.776, 2.374, 15.165], [6.192, 9.197, 21.99], [9.692, 9.2, 21.979], [5.987, 0.445, 17.126], [2.649, 5.156, 18.287], [9.724, 1.031, 19.638], [4.443, 6.53, 23.09], [2.686, 7.828, 23.46], [9.685, 2.58, 23.471], [7.938, 7.785, 21.5], [1.133, 7.646, 19.434], [3.413, 6.908, 17.554], [9.694, 5.391, 23.512], [4.442, 5.059, 21.699], [8.329, 5.854, 18.738], [9.693, 7.831, 23.45], [4.379, 7.848, 19.252], [4.439, 2.532, 21.509], [2.691, 9.196, 21.985], [5.963, 6.604, 19.006], [1.233, 3.55, 17.798], [0.591, 5.977, 18.451], [7.987, 0.58, 17.813], [7.756, 7.718, 19.346], [9.694, 0.136, 23.51], [6.193, 5.384, 23.513], [9.691, 8.718, 19.843], [6.042, 1.24, 19.203], [7.877, 2.062, 19.376], [2.688, 0.134, 23.513], [6.209, 8.907, 19.892], [7.942, 5.063, 21.697], [0.945, 7.785, 21.496], [6.19, 2.577, 23.464], [9.691, 3.948, 21.994], [6.915, 5.231, 16.282], [2.787, 6.447, 19.853], [8.968, 3.395, 14.046], [4.474, 4.17, 18.064], [6.463, 9.802, 12.678], [1.068, 0.704, 15.712], [0.771, 3.861, 16.139], [4.155, 1.396, 17.537], [1.072, 4.318, 13.388], [0.315, 7.745, 15.015], [8.837, 6.828, 15.855], [9.685, 4.788, 18.323], [1.006, 8.921, 17.888], [6.269, 3.654, 19.879], [8.445, 8.447, 17.61], [10.193, 1.723, 12.391], [6.259, 9.796, 15.449], [0.09, 2.877, 13.582], [2.518, 7.898, 15.716], [5.173, 4.423, 12.829], [8.053, 4.465, 12.971]]}, "structure_after_r2SCAN": {"cell_angstrom": [10.5, 10.5, 29.0], "elements": "O Si O O O Si Si Si Si O O Si O O Si O O Si O O O Si O O O O O Si Si Si O O O O O Si O Si O Si O O O Si Si O O O Si Si O O Si O Si O O O O O O Si O O Si O O O O O O Si Hf O O Hf O Hf O Hf O O Hf O Hf O O O O O Hf Hf Hf O O Hf O O O Hf O Hf O Hf O O O O Hf Hf Hf Hf O Hf O O O Hf O O O O O Hf O Hf O O O O Hf O O O O Hf O O O O O Hf O O O O O Al Al O O O Ca Al O O O O O Al Ca Al Al", "tags": "0001011010000111101011011110001101000101110000011001111010000110010101112222112111222211111122212211222211112211122221122121221111122111212222111111111111111111111", "positions_angstrom": [[9.705, 2.914, 5.561], [5.353, 4.503, 6.972], [2.316, 9.972, 6.086], [7.552, 4.391, 11.288], [0.91, 6.389, 7.901], [0.291, 8.74, 13.816], [6.826, 10.213, 11.133], [0.956, 6.766, 6.302], [2.172, 8.427, 11.265], [6.154, 0.969, 8.167], [7.594, 1.298, 5.999], [10.492, 2.656, 8.711], [0.578, 3.699, 7.616], [7.151, 9.052, 10.012], [4.036, 3.748, 9.617], [2.086, 9.819, 10.412], [10.022, 0.058, 10.218], [9.18, 1.547, 6.338], [5.343, 0.159, 10.595], [6.654, 5.392, 6.592], [2.938, 6.345, 13.534], [2.59, 4.745, 13.856], [1.204, 1.643, 9.089], [2.74, 10.073, 15.721], [7.317, 7.571, 13.709], [5.17, 4.042, 10.841], [9.494, 8.545, 12.863], [7.882, 5.614, 7.598], [3.874, 9.891, 6.622], [2.011, 6.292, 9.087], [1.524, 8.695, 12.711], [6.228, 6.409, 9.99], [5.508, 2.968, 6.455], [5.343, 6.037, 12.523], [10.183, 0.298, 5.988], [0.75, 9.684, 6.551], [4.953, 0.424, 5.92], [7.448, 7.474, 9.802], [9.308, 1.839, 7.936], [4.22, 7.098, 12.818], [7.869, 0.966, 11.157], [2.659, 4.705, 9.565], [0.666, 5.363, 5.479], [6.073, 1.426, 6.602], [3.725, 6.947, 6.785], [9.153, 5.271, 6.753], [5.13, 4.514, 8.593], [1.547, 7.176, 10.356], [8.547, 7.269, 12.657], [10.303, 4.247, 6.294], [4.221, 5.457, 6.327], [9.722, 2.801, 10.149], [0.966, 0.071, 9.506], [0.17, 10.141, 14.602], [6.607, 4.814, 10.08], [3.804, 10.355, 8.186], [9.017, 5.853, 13.259], [2.442, 7.147, 5.848], [4.506, 8.368, 6.547], [0.769, 9.697, 8.184], [0.193, 8.203, 6.085], [6.283, 8.812, 13.957], [4.753, 8.188, 13.92], [7.91, 7.113, 8.248], [4.909, 0.551, 9.136], [3.703, 7.952, 11.53], [7.689, 4.542, 8.819], [4.097, 2.145, 9.368], [3.37, 6.848, 8.381], [3.834, 3.849, 13.401], [8.431, 7.13, 11.041], [9.459, 1.368, 10.996], [1.247, 6.29, 22.817], [1.238, 2.287, 21.249], [1.246, 4.813, 21.434], [4.745, 1.036, 22.83], [2.323, 4.77, 15.491], [3.074, 10.154, 17.732], [2.996, 5.139, 23.25], [1.189, 2.045, 19.127], [6.731, 3.85, 13.7], [4.806, 9.142, 17.602], [6.494, 3.699, 21.723], [6.496, -0.113, 23.256], [1.243, 1.032, 22.829], [8.242, 10.066, 21.435], [6.687, 1.794, 15.821], [2.937, 3.501, 19.618], [2.994, 8.81, 19.53], [8.204, 3.138, 17.618], [6.709, 4.651, 17.994], [4.656, 2.247, 19.053], [8.245, 6.288, 22.82], [4.741, 7.536, 21.242], [1.245, 10.068, 21.428], [7.865, 3.26, 15.476], [2.993, 2.329, 23.204], [8.24, 2.289, 21.244], [9.945, 4.359, 16.254], [9.986, 9.803, 17.924], [6.497, 7.579, 23.197], [8.244, 1.037, 22.828], [4.746, 10.064, 21.441], [2.995, 3.697, 21.728], [10.071, 3.443, 19.49], [0.955, 0.734, 17.288], [2.901, 0.99, 19.28], [1.036, 2.205, 14.932], [6.494, 8.95, 21.725], [9.994, 8.953, 21.714], [6.267, 0.216, 16.952], [2.948, 4.929, 18.03], [10.021, 0.782, 19.4], [4.745, 6.283, 22.825], [2.988, 7.582, 23.195], [9.987, 2.333, 23.206], [8.24, 7.538, 21.235], [1.424, 7.417, 19.174], [3.71, 6.681, 17.295], [9.996, 5.144, 23.248], [4.744, 4.812, 21.434], [8.614, 5.641, 18.468], [9.995, 7.584, 23.185], [4.672, 7.622, 18.988], [4.741, 2.285, 21.244], [2.993, 8.95, 21.72], [6.257, 6.385, 18.776], [1.543, 3.32, 17.555], [0.869, 5.746, 18.203], [8.283, 0.364, 17.582], [8.048, 7.497, 19.101], [9.996, -0.111, 23.245], [6.495, 5.137, 23.248], [9.996, 8.482, 19.57], [6.329, 1.012, 18.984], [8.176, 1.824, 19.137], [2.99, -0.113, 23.248], [6.508, 8.692, 19.615], [8.244, 4.816, 21.432], [1.247, 7.538, 21.231], [6.492, 2.33, 23.199], [9.993, 3.701, 21.729], [7.17, 5.006, 16.079], [3.08, 6.22, 19.588], [9.155, 3.23, 13.818], [4.763, 3.94, 17.811], [6.547, 9.722, 12.625], [1.315, 0.544, 15.519], [1.026, 3.664, 15.937], [4.435, 1.18, 17.31], [1.242, 4.189, 13.166], [0.45, 7.551, 14.877], [9.042, 6.579, 15.726], [9.962, 4.572, 18.093], [1.305, 8.688, 17.611], [6.558, 3.417, 19.63], [8.72, 8.236, 17.367], [10.407, 1.525, 12.264], [6.519, 9.521, 15.34], [0.29, 2.742, 13.394], [2.658, 7.71, 15.572], [5.348, 4.32, 12.75], [8.201, 4.362, 12.858]]}, "run_times": ["melt and quench of 2 cells with the learned potential PET-MAD, 64 runs (163 atoms): 1,989 to 5,285 s each on 4 vCPUs (AMD EPYC, Intel Xeon).", "r²SCAN relaxation, 127 runs (163 atoms): 100 to 832 s each on 16 vCPUs (AMD EPYC, Intel Xeon).", "HSE06 single point, 4 runs (163 atoms): 403 to 799 s each on 16 vCPUs (AMD EPYC, Intel Xeon)."]}